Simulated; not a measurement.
{"formula": "SrInPuBr6", "space_group": "P-31c", "property": "effective masses", "method": {"name": "r²SCAN+rVV10 without spin–orbit coupling or phonons, as the bare bands' conductivity masses, averaged over each edge's carriers at 300 K", "program": "The DFT code and BoltzTraP2 26.3.1"}, "notes": ["A carrier's mass is the harmonic mean over directions.", "The distance to the next band is the least at one k-point, among the states within 0.1 eV of the edge.", "The masses are averaged over magnetic domains.", "A density-of-states mass is that of one band with both spins which would hold as many carriers.", "The moments are held in their order, which a real crystal may have lost at 300 K. Another order, even of nearly the same energy, can halve or double a heavy mass.", "Values are capped at 50 mₑ. A heavier mass is only rough, and the interpolation's noise can make it far too light.", "In reality an actinide's 5f bands are much changed by spin–orbit coupling and by correlation, which are left out, so the figures for any edge that is made of them are only a rough guide.", "The remaining notes are on the crystal's structure and ground state.", "A partly filled 5f shell has several states in r²SCAN, and a calculation can end in one that is up to 0.1 eV per atom above the lowest, with another gap and another ranking of the magnetic orders.", "r²SCAN puts the filled 5f levels of plutonium too high and the empty ones too low, so the real gap may be much wider than r²SCAN's, as it was by 1.5 to 2 eV in our tests of three dioxides.", "With spin–orbit coupling a gap in r²SCAN+rVV10 is usually too narrow, so it needn't be nearer the real one than the gap without.", "r²SCAN+rVV10 can choose the wrong magnetic order, or give one to a crystal that really has none."], "caution": "Some of these results are doubtful; see the notes after them.", "structure": {"cell": {"a": 7.7, "c": 13.22}, "sites": [["Sr", "2c", "1/3", "2/3", 0.25], ["In", "2b", 0, 0, 0], ["Pu", "2d", "2/3", "1/3", 0.25], ["Br", "12i", 0.0157, 0.3696, 0.6265]], "relaxed_in": "r²SCAN+rVV10", "starting_structure": "a calculated one from the Alexandria database"}, "values": {"electron_mass_mₑ": "over 50", "electron_masses_by_direction_mₑ": {"in the ab plane": 50, "along c": "over 50"}, "electron_density_of_states_mass_mₑ": 14, "effective_density_of_conduction_states_at_300_K_per_cm3": 1.4e+21, "conduction_bottom_at": "M", "distance_to_the_next_conduction_band_of_its_spin_eV": 0.0, "distance_to_the_conduction_bottom_of_the_other_spin_eV": 1.65, "hole_mass_mₑ": "over 50", "hole_masses_by_direction_mₑ": {"in the ab plane": "over 50", "along c": "over 50"}, "hole_density_of_states_mass_mₑ": 19, "effective_density_of_valence_states_at_300_K_per_cm3": 2.1e+21, "valence_top_at": "Γ", "distance_to_the_next_valence_band_of_its_spin_eV": 0.0, "distance_to_the_valence_top_of_the_other_spin_eV": 0.33}, "ground_state": {"method": "r²SCAN+rVV10", "program": "dft", "energy_above_hull_meV_per_atom": 57, "magnetic_order": "ferromagnetic", "kind_of_order_is_decided_in_this_method": false}, "notes_on_the_results": {"notes": ["The conduction band comes within 0.02 eV of its bottom at M too.", "Electrons, whose edge lies at M: 49.8 mₑ in the ab plane and 58 along c, with a harmonic mean of 52. Their band comes within 0.02 eV of that edge at M, where the gap counts as direct. Their density-of-states mass, that of one band with both spins which would hold as many carriers as all their valleys do, is 14.3 mₑ. At the edge's own wavevector, the next band of its spin lies 0.05 eV higher. Among the states within 0.1 eV of the edge, that vertical distance falls to zero. The other spin's edge lies about 1.65 eV higher.", "The valence band comes within 0.02 eV of its top at M too.", "Holes, whose edge lies at Γ: 1800 mₑ in the ab plane and 1700 along c, with a harmonic mean of 1800. Their band comes within 0.02 eV of that edge at M, where the gap counts as direct. Their density-of-states mass, that of one band with both spins which would hold as many carriers as all their valleys do, is 19.4 mₑ. At the edge's own wavevector, the next band of its spin lies 0.01 eV lower. Among the states within 0.1 eV of the edge, that vertical distance falls to zero. The other spin's edge lies about 0.33 eV lower.", "HSE06 puts a band edge in another valley, so the masses may differ from these.", "The gap of these bands, 1.08 eV, is well under HSE06's, 2.67, so their edges may be other states than the real ones, or have other shapes.", "The interpolation failed our checks on a uniform k-mesh of 96 points, so these masses are from one of 256, with any finer points near the band edges.", "The remaining notes are on the crystal's structure and ground state.", "The ground state's moments on plutonium are the spins alone, without the orbital moments that spin–orbit coupling brings. The real moments on plutonium, and their order, may be quite different, or they may vanish.", "The magnetic order is undecided, since the lowest states are too close to rank with confidence.", "A distortion to a lower symmetry strains the crystal by up to 0.3% and shifts atoms by up to 0.02 Å, which is averaged out in the structure that is given."], "on_the_method": {"known_error": "We have no test on magnets or on bands as narrow as its electrons' and holes', whose masses depend strongly on the functional, and whose real carriers often hop as small polarons."}}, "run_times": {"this_property": ["r²SCAN+rVV10 single point with band energies, 9 runs (18 atoms, 60 k-points, spin-polarised): from 76 s (bands at 24 k-points) to 13 min (bands at 320 k-points) on 16 vCPUs, summing to 56 min.", "BoltzTraP2, band interpolation and Boltzmann transport, 2 runs (18 atoms, 12 bands): 4 s (45 irreducible k-points) and 6 s (392 irreducible k-points) on 4 vCPUs (Intel Xeon).", "Together these used 15 vCPU-hours."]}}